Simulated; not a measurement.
{"formula": "Ge", "space_group": "Fd-3m", "property": "the optical frequencies, with the atoms that move in each", "method": {"name": "lattice dynamics at Γ, starting from the crystal as relaxed in vdW-DF2", "program": "VASP 6.6.1", "run_in": "vdW-DF2", "as_run": ["VASP calculated the vibrations at Γ from displacements in vdW-DF2, for the relaxed crystal."], "in_general": "The harmonic frequencies at the zone centre of the primitive cell are calculated in the ground state's own method and magnetic order, for a metal or an insulator. They leave out the longitudinal shift, anharmonicity and the rest of the zone, so they can't show that a crystal is stable. Against 15 or more crystals' measurements, r²SCAN's and HSE06's highest frequency was typically 2 or 3% off, more if soft. Our DFT code gives the force constants, or VASP the forces on displaced atoms, from which our own scripts take them. The scripts impose the crystal's symmetry and the acoustic sum rule, and find the modes."}, "notes": ["VASP calculated the vibrations at Γ from displacements in vdW-DF2, for the relaxed crystal."], "structure": {"origin_choice": 2, "cell": {"a": 5.961}, "sites": [["Ge", "8a", 0.125, 0.125, 0.125]], "relaxed_in": "vdW-DF2", "starting_structure": "a measured one from the Crystallography Open Database"}, "values": {"lowest_optical_vibration_at_Γ_in_cm⁻¹": 239, "highest_vibration_at_Γ_without_the_longitudinal_shift_in_cm⁻¹": 239}, "notes_on_the_results": {"notes": ["Optical vibrations at Γ in cm⁻¹: 239 (×3).", "The root mean square of all the frequencies at Γ, with the three acoustic ones as zero, is 169 cm⁻¹."]}, "run_times": {"this_calculation": ["VASP, vdW-DF2 forces in one displaced cell for Γ phonons (2 atoms, 16×16×16 k-mesh): 2.1 min on 16 vCPUs (Intel Xeon)."]}}